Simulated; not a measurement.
{"formula": "HfFeSn", "space_group": "P-62m", "property": "magnetocrystalline anisotropy and orbital moments", "method": {"name": "r²SCAN with spin–orbit coupling, in the projected form, by second variation, summed by tetrahedra, without the spins' canting", "program": "dft", "known_error": "On 20 ferromagnetic metals in our tests, given their measured structures and orders, it had the measured easy direction for 16 and the anisotropy constant within a factor of two for 10, but another order can reverse its sign. r²SCAN has no unique form for spins that can tilt. On 60 random magnets with small cells, in the DFT code but with smearing, older PAW data and coarser k-meshes, the spin–orbit part in its multicollinear form, which we trust less, differed from the projected form's by a median of 21%, and had the other sign for 6."}, "notes": ["With so heavy an element, second variation can be a third off a self-consistent result.", "The anisotropy is for 0 K, and includes the dipolar energy. We haven't tested the orbital moments against measurements.", "The remaining notes are on the crystal's structure and ground state.", "r²SCAN puts the magnetic metals Cr, Fe and Co too low in energy beside many of their compounds, so one that has been made can seem unstable, most of all where that element is among its competing phases.", "r²SCAN can give a metal moments that are too large, or that the real one lacks, and can choose the wrong order."], "caution": "The crystal's structure or ground state is in some doubt; see the notes after the results.", "structure": {"cell": {"a": 7.305, "c": 3.448}, "sites": [["Hf", "3f", 0.3882, 0, 0], ["Fe", "1a", 0, 0, 0], ["Fe", "2d", "1/3", "2/3", 0.5], ["Sn", "3g", 0.727, 0, 0.5]], "relaxed_in": "r²SCAN", "starting_structure": "a guess, made by putting other elements into another crystal's structure, and relaxing or resizing it with learned potentials"}, "values": {"anisotropy_constant_MJ_per_m3": 0.68, "anisotropy_energy_meV_per_magnetic_atom": 0.23, "easy_axis": "c", "hard_axis": "a", "direction_is_clear_of_the_k_point_error": true, "orbital_moments_μB": {"spins along c": {"Hf": -0.011, "Fe1": 0.079, "Fe2": 0.089}, "spins along [120]": {"Hf": -0.005, "Fe1": 0.073, "Fe2": 0.076}}}, "ground_state": {"method": "r²SCAN", "program": "dft", "energy_above_hull_meV_per_atom": 80, "magnetic_order": "antiferromagnetic"}, "notes_on_the_results": {"notes": ["In the calculated order, spins are parallel out to 3.45 Å, and opposed in 2/3 of the Fe2–Fe2 pairs at 4.22 Å and in 2/3 of the Fe1–Fe2 pairs at 4.56 Å. An element's sites are numbered as they come in the structure. The real crystal's pattern can be another.", "Spin–orbit coupling is added to the collinear state by second variation. In r²SCAN the spin moments within atomic spheres are Hf ±0.11 and ±0.07; Fe1 ±1.76; Fe2 ±2.10 μB.", "The easiest direction is c. Spins along [120] cost 0.226 meV per magnetic atom more, and along a, the hardest, 0.292. The barrier between the first two is K = 0.68 MJ/m³, to within about 0.07 from the k-points and how they are summed. The order has less symmetry than the crystal, and this is for the domain whose spins are reversed by the shortest step along [110] and kept by that along a.", "In meV per magnetic atom, the energy along [120] less that along c is made of +0.171 from spin–orbit coupling in second variation with smearing, +0.047 from removing the smearing and +0.008 from the dipolar fields between the atoms (without a sample's shape). Half the change in each element's spin–orbit energy is Hf −0.036, Fe +0.089, Sn +0.131. That splits what two elements cause together equally between them, and would add up to the first part if second order were exact.", "Orbital moments are means over a site's atoms, projected on orthogonalised (Löwdin) atomic orbitals, in second variation, and positive where parallel to the atom's spin.", "The dipolar part is summed over the spin density of the run without spin–orbit coupling. It leaves out each atom's field on itself, taking an atom to be all the points that lie nearest to it. With touching spheres as the atoms, it would be +0.007 meV per magnetic atom, in place of +0.008.", "In its projected form, r²SCAN sees the spin density only along the direction that is being tested, so a tilt of the spins away from that direction has no exchange field. Symmetry lets the spins cant when they lie along some of these directions. The projected form leaves out the energy of that canting, which can exceed the whole anisotropy, and reverse its sign.", "The finest k-mesh has 4,455 points. The directions' energies are summed on it by tetrahedra, which have no smearing but converge more slowly with the k-mesh. The density, the spin and orbital moments and the elements' shares have a Gaussian smearing of 0.1 eV. The PAW data and the cutoff, of 561 eV, are the defaults of the DFT code.", "The remaining notes are on the crystal's structure and ground state.", "Another structure of this formula, one built by analogy with a form of HfFeSi, in space group Pnma, lies 23 meV per atom below the crystal.", "In its magnetic order, a distortion strains the crystal by up to 0.7% and shifts atoms by up to 0.05 Å, which is averaged out in the structure that is given."]}, "run_times": {"this_property": ["r²SCAN single point (18 atoms, 165 k-points, spin-polarised): 28 s on 16 vCPUs (Intel Xeon).", "NumPy and SciPy, dipolar sum over the spin density: 5 s on 16 vCPUs (Intel Xeon).", "r²SCAN single point with force-theorem magnetic anisotropy, continued from the converged state, 2 runs (18 atoms, 165 k-points, spin-polarised): 10 min (1,320-point k-mesh for the non-self-consistent bands) and 21 min (4,455-point k-mesh for the non-self-consistent bands) on 16 vCPUs (Intel Xeon).", "Together these used 8.4 vCPU-hours."]}}